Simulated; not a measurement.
{"formula": "Ta3VGe2C2", "space_group": "P3m1", "property": "orbital make-up of the electronic states", "method": {"name": "r²SCAN, with Löwdin's projections of the states", "program": "our DFT code", "known_error": "In our tests on 61 crystals, our DFT code and VASP agreed within 0.05 eV on a centre and 1 point on a share nine times in ten, but another choice of orbitals often changes a share by 10 to 60% of itself, and typically moves a centre by 0.1 eV, or by 0.3 for an early metal's d and 0.7 for a metal's p."}, "notes": ["Our DFT code projects the states on free atoms' orbitals, made orthogonal by Löwdin's method, and our own script averages over energy, so counts and shares are approximate.", "A shell's centre is the mean energy of the middle 80% of its filled states, over all its element's atoms, and its marks are the means around their 10% and 90% points. Its count includes its share of the bonds, so a formally empty shell has one too.", "Energies are from the Fermi level, and states are counted down to −17 eV. A shell may have gaps between its marks, so its centre is a mean and needn't be a level. Weight in a distant band can pull a mark far out, and the centre too.", "Densities of states are of both spins, and are converged to about 5%, except beside narrow peaks and in dips. Those at the Fermi level are averaged over about 0.1 eV, so beside a steep edge they take in its tail.", "The rest of the states lies in shells that aren't named, such as most elements' outer s, or in no orbital, as between the atoms. Most metals' empty p shells aren't projected on, so their neighbours' counts and shares take in part of that weight.", "These states are calculated without spin–orbit coupling, which would split Ta 5d."], "structure": {"cell": {"a": 3.198, "c": 12.259}, "sites": [["Ta", "1a", 0, 0, 0], ["Ta", "1a", 0, 0, 0.3223], ["Ta", "1b", "1/3", "2/3", 0.5141], ["V", "1b", "1/3", "2/3", 0.8233], ["Ge", "1a", 0, 0, 0.6765], ["Ge", "1b", "1/3", "2/3", 0.1617], ["C", "1c", "2/3", "1/3", 0.4181], ["C", "1c", "2/3", "1/3", 0.9044]], "relaxed_in": "r²SCAN", "starting_structure": "a calculated one from the Open Quantum Materials Database"}, "values": {"filled_shells": {"Ta 5d": {"electrons_per_atom": 4.0, "centre_eV": -3.86, "lower_mark_eV": null, "upper_mark_eV": -0.8}, "V 3d": {"electrons_per_atom": 3.9, "centre_eV": -2.61, "lower_mark_eV": -6.4, "upper_mark_eV": -0.5}, "Ge 4s": {"electrons_per_atom": 1.4, "centre_eV": -9.26, "lower_mark_eV": -11.2, "upper_mark_eV": -5.1}, "Ge 4p": {"electrons_per_atom": 2.9, "centre_eV": -3.63, "lower_mark_eV": -7.5, "upper_mark_eV": -1.1}, "C 2p": {"electrons_per_atom": 3.3, "centre_eV": -5.07, "lower_mark_eV": -6.8, "upper_mark_eV": -3.3}}, "states_at_the_fermi_level_per_eV_per_atom": 0.35, "mean_states_per_eV_per_atom_in_ranges_from_the_fermi_level": {"−1.5 to 0 eV": 0.4, "−0.3 to 0 eV": 0.29, "0 to 0.3 eV": 0.42, "0 to 1.5 eV": 0.55}, "shares_at_the_fermi_level_percent": {"Ta 5d": 45, "V 3d": 29, "Ge 4p": 16, "C 2p": 6, "Ge 4s": 2, "the rest": 3}, "states_at_the_fermi_level_per_eV_per_atom_of_its_element": {"Ta 5d": 0.42, "V 3d": 0.81, "Ge 4s": 0.028, "Ge 4p": 0.22, "C 2p": 0.085}}, "ground_state": {"method": "r²SCAN", "program": "our DFT code", "energy_above_hull_meV_per_atom": 21, "magnetic_order": "none"}, "notes_on_the_results": {"notes": ["Part of Ta 5d lies far down, among the s bands, which pull its lower mark down to −9.2 eV, so that isn't given as a value.", "Within 1.5 eV of the Fermi level the density of states, per eV and atom and averaged over about 0.1 eV, is highest (0.88) at +1.20 eV. Within 1.5 eV of the Fermi level it is lowest (0.27) at −1.45 eV."]}, "run_times": {"this_property": ["Our DFT code, r²SCAN single point with density of states (8 atoms, 507 k-points, 3,456-point k-mesh for the density of states): 20 s on 16 vCPUs (AMD EPYC)."]}}